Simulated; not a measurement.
{"formula": "La5Pt2Ge5", "space_group": "C2/m", "property": "Bader charges", "method": {"name": "r²SCAN, with Bader's analysis of the density", "program": "our DFT code", "known_error": "In our tests on over 100 crystals, our DFT code's and VASP's mean charges of an element differed by 0.01 e in the median, and by about 0.3 e at most, in perchlorates, where our DFT code's match a calculation with all the electrons."}, "notes": ["Sites are numbered by element in the order of the structure's list, and are given only where an element's atoms differ by 0.05 e or more.", "A Bader charge is not an oxidation state: in a salt it's usually smaller, and in an alloy it also counts how the atoms share the space.", "Our own script averages the atoms' charges, and gives any maximum of the density on a bond between two like atoms of a non-metal or metalloid to those atoms.", "Electrons between the atoms, as in an electride, count as an atom's unless the density has a maximum there.", "The values leave out spin–orbit coupling."], "values": {"mean_charges_e": {"La": 1.52, "Pt": -1.32, "Ge": -0.99}, "charges_of_unlike_sites_e": {"La1": 1.61, "La2": 1.52, "La3": 1.46, "Ge1": -0.86, "Ge2": -0.82, "Ge3": -1.21}, "mean_basin_volumes_Å3": {"La": 23.1, "Pt": 25.6, "Ge": 27.7}}, "structure": {"cell": {"a": 15.762, "b": 4.414, "c": 11.652, "beta": 131.15}, "sites": [["La", "2a", 0, 0, 0], ["La", "4i", 0.1122, 0, 0.4199], ["La", "4i", 0.1981, 0, 0.8202], ["Pt", "4i", 0.3568, 0, 0.7419], ["Ge", "2d", 0, 0.5, 0.5], ["Ge", "4i", 0.2513, 0, 0.3094], ["Ge", "4i", 0.4419, 0, 0.163]], "relaxed_in": "r²SCAN", "starting_structure": "a calculated one from the Alexandria database"}, "ground_state": {"method": "r²SCAN", "program": "our DFT code", "energy_above_hull_meV_per_atom": 83, "magnetic_order": "none"}, "run_times": {"this_property": ["Our DFT code, r²SCAN single point with Bader charges (12 atoms, 375 k-points): 20 s on 16 vCPUs (AMD EPYC)."]}}